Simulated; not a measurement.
{"formula": "LiTl2BiBr6", "space_group": "P2_1/c", "property": "relaxed structure and formation energy", "method": {"name": "r²SCAN+rVV10", "program": "dft"}, "notes": ["A learned potential took the relaxation's first steps, and DFT finished it. No distortion of lower symmetry was looked for, except any that an order of spins or orbitals brings, so the crystal may be unstable against one.", "The values with spin–orbit coupling rest on a further run, with no atom moved. All the others leave it out. In our tests on four compounds of Pb, formation energies lay 0.12 eV per atom below measured enthalpies on average without the coupling, and 0.03 below with it.", "The hull is built from a list of measured and predicted phases of these elements, in the same method. Most of those were relaxed by a learned potential and then loosely by DFT, which in a few left the potential's cell as it was.", "Without spin–orbit coupling, which lowers free atoms of Tl, Pb, Bi and Po, the cohesive energy is too high.", "A label such as Br1 counts that element's sites, in the structure's order.", "The formation energy is relative to bcc Li, hcp Tl, rhombohedral Bi and solid Br₂.", "Our list of phases has no other structure of this formula, so none was compared.", "Without spin–orbit coupling, the gap in r²SCAN+rVV10 of a compound of Pb, Bi or Po can be far wider than the real one, as it is in PbTe and Bi₂Te₃.", "With spin–orbit coupling a gap in r²SCAN+rVV10 is usually too narrow, so it needn't be nearer the real one than the gap without."], "values": {"formation_energy_eV_per_atom": -1.066, "energy_above_hull_meV_per_atom": 21, "cohesive_energy_eV_per_atom": 2.84, "band_gap_eV": 3.18, "gap_is_direct": false, "least_direct_gap_eV": 3.28, "density_g_per_cm3": 5.91, "volume_Å3_per_atom": 31.02, "magnetic_order": "none", "formation_energy_with_spin_orbit_eV_per_atom": -0.992, "band_gap_with_spin_orbit_eV": 2.28, "least_direct_gap_with_spin_orbit_eV": 2.45, "dimensions_of_bonding": 3, "is_polar": false, "nearest_neighbours_Å": {"Li–Br": 2.71, "Bi–Br": 2.86, "Tl–Br": 3.29}, "neighbours": {"Li": "6 Br (2 at 2.71, 2 at 2.74 and 2 at 2.76 Å) [LiBr₆ octahedron]", "Tl": "8 Br at 3.29 to 3.66 Å [1 more Br at 4.18 Å]", "Bi": "6 Br at 2.86 Å [BiBr₆ octahedron]", "Br1": "1 Li at 2.76 Å, 1 Bi at 2.86 Å and 3 Tl (1 at 3.31, 1 at 3.51 and 1 at 3.61 Å)", "Br2": "1 Li at 2.74 Å, 1 Bi at 2.86 Å and 3 Tl (1 at 3.32, 1 at 3.51 and 1 at 3.66 Å)", "Br3": "1 Li at 2.71 Å, 1 Bi at 2.86 Å and 2 Tl at 3.29 and 3.31 Å"}, "lowest_mixture_of_other_formulas": [{"formula": "Tl2BiBr5", "space_group": "Pnma", "share_of_atoms": 0.8, "formation_energy_eV_per_atom": -0.925, "structure_is_by_analogy": true}, {"formula": "LiBr", "space_group": "Fm-3m", "share_of_atoms": 0.2, "formation_energy_eV_per_atom": -1.736, "structure_is_from": "the Materials Project"}], "energy_above_that_mixture_meV_per_atom": 21}, "structure": {"cell": {"a": 7.31, "b": 7.873, "c": 12.98, "beta": 123.84}, "sites": [["Li", "2a", 0, 0, 0], ["Tl", "4e", 0.2162, 0.0863, 0.7487], ["Bi", "2d", 0.5, 0, 0.5], ["Br", "4e", 0.1327, 0.1965, 0.455], ["Br", "4e", 0.268, 0.6873, 0.4577], ["Br", "4e", 0.3378, 0.0109, 0.2427]], "relaxed_in": "r²SCAN+rVV10", "before_relaxation": {"source": "a calculated one from the Alexandria database", "space_group": "P2_1/c", "cell": {"a": 7.602, "b": 7.996, "c": 13.269, "beta": 124.62}, "sites": [["Li", "2a", 0, 0, 0], ["Tl", "4e", 0.2241, 0.0777, 0.7488], ["Bi", "2d", 0.5, 0, 0.5], ["Br", "4e", 0.1445, 0.2011, 0.4534], ["Br", "4e", 0.2577, 0.6966, 0.4554], ["Br", "4e", 0.3386, 0.0168, 0.2438]]}}, "notes_on_the_results": {"notes": ["Through its 6 Br, Li shares faces with 2 Tl, edges with 4 Tl, and corners with 2 Tl and 6 Bi. Through its 8 Br, Tl shares faces with 1 Li and 1 Bi, edges with 2 Li, 4 Tl and 2 Bi, and corners with 1 Li, 6 Tl and 1 Bi. Through its 6 Br, Bi shares faces with 2 Tl, edges with 4 Tl, and corners with 6 Li and 2 Tl.", "No moments survive from a start with parallel spins.", "The band gap is indirect, from a point near k = (0, 0.31, 0) to the zone-boundary point k = (0.5, 0, 0). The least direct gap lies at the zone-boundary point k = (0.5, 0, 0). Here k is in the reciprocal axes of the conventional cell."], "on_the_method": {"known_error": "On compounds with a large volume per atom in our tests, it missed measured formation enthalpies by 0.06 eV per atom and volumes by 1.7% on average. Its competing phases and elements may have used any of our builds. Put on one zero, their energies agreed within 0.13 meV per atom in nine of ten, but about one magnetic run in fifty ended in another state."}}, "run_times": {"relaxation_and_ground_state": ["The learned potential PET-MAD, first guess at the structure, which DFT may not use (20 atoms): 22 s on 4 vCPUs (Intel Xeon).", "r²SCAN+rVV10 single point (20 atoms, 18 k-points, spin-polarised): 25 s on 16 vCPUs (Intel Xeon).", "r²SCAN+rVV10 single point (20 atoms, 12 k-points): 20 s on 4 vCPUs (Intel Xeon).", "r²SCAN+rVV10 relaxation, 2 runs (20 atoms): 14 s (72 k-points, 2 steps) and 16 s (18 k-points, 7 steps) on 16 vCPUs (Intel Xeon).", "r²SCAN+rVV10 single point with band energies, 2 runs (20 atoms, 24 k-points): 12 s (bands at 35 k-points) and 13 s (bands at 70 k-points) on 16 vCPUs.", "r²SCAN+rVV10+SOC single point with band energies, 2 runs (20 atoms, 12 k-points): 29 s (with a search for the band edges over many further k-points) and 30 s (bands at 15 k-points) on 16 vCPUs (Intel Xeon).", "Together these used 40 vCPU-minutes."]}}